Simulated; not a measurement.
{"what": "The passage of one Li atom through graphene with a six-atom hole (one ring) whose 6 rim atoms each carry one F.", "series": ["Metals through graphene with a six-atom hole (one ring) whose 6 rim atoms each carry one F (the metal changes)", "Li through openings in graphene (the opening changes)"], "method": "Plane-wave PAW DFT in our DFT code, with a smooth cutoff about 570 eV, Gaussian smearing of 0.05 eV, a dipole correction and a search for lower electronic states at each minimum and top. Structures, and every value that names no other method, are from r²SCAN+rVV10 on a shifted 2×2 k-mesh, at its own lattice constant. The values of HSE06+rVV10, rev-vdW-DF2, RPBE are single points at those structures, and not their own minima or saddles. HSE06's rVV10 has our DFT code's own fitted damping. RPBE has no dispersion. Each value under energies includes the change that r²SCAN+rVV10 gave on a shifted 4×4 k-mesh. The periodic cell is neutral, with one guest, and the sheet free-standing, with no substrate, metal film or field. Energies are static, with no zero-point or thermal terms, and with collinear spin and no spin–orbit coupling.", "search": "The learned potential PET-MAD-S 1.6 proposed the structures: it dropped the atom on up to ten spots of each face (or of one, where they're alike) and put it at 16 random places in the sheet, all within 2.3 Å of the defect's middle. The minima and tops given here were then relaxed in r²SCAN+rVV10, with every atom free and the cell fixed, the tops by a climbing elastic band. The atom was also dropped into the widest channel in r²SCAN+rVV10 itself. The path is the lowest over all those hops, which may be joined through copies by symmetry. Hops that looked far lower than the highest weren't climbed. No path was tried on which the atom stays behind in place of one of the sheet's, so a lower route may exist.", "lab_check": "The barriers are unchecked, as we found no measured one for a metal's passage through a known opening. Against related measurements, mostly on supported sheets or bulk crystals, r²SCAN+rVV10 missed two of our marks. Taking a top under the free atom's energy plus 0.3 eV as passable, it gave 4 of 5 reported outcomes (3 of them inferred with DFT's help), but not the only one that was blocked, Au at bilayer silica. For K on graphene it gave a binding 46% (0.46 eV) stronger, and a height just over 7% lower, than those on graphite, against marks of 25% and 7%. It met our marks on 6 bond lengths in graphene's holes (1.2% off on average; 4 are EXAFS fits of N-doped carbon powders) and on adatoms' sites and magnetism (5 of 6 right, but not Co's site).", "known_errors": "The search can miss a lower path or minimum. A second one, with other random starts and twice the effort, moved 5 of 58 random cases' barriers by over 0.1 eV: one down by 0.4 eV (53%), and four up by 8 to 14%. Another learned potential led DFT to a barrier over 0.1 eV lower in 2 of 27 (by 4 to 5%), and to such a deeper minimum in 1 of 28 (by 7% of its binding). Cells about twice as large moved 10 barriers by 0.05 eV on average (1.5% of their mean, but 45% of the smallest), and their binding energies by up to 7%, though the cases that depend most on the k-mesh weren't among them. In 4 cases VASP, on the same structures, differed by up to 0.02 eV in the barrier (at most 8%) and up to 0.13 eV in the binding energy (29% of that one).", "definitions": "A minimum counts if the guest has pulled none of the sheet's atoms from its place and lies within 3.1 Å of the defect's axis, or else only where no other was found. A landing is the lowest such one that an atom dropped from that side relaxed into, which can lie within the sheet, or at which the proposed paths stopped at over 0.5 Å from the middle on that side, if the way from there has the same top. A barrier is the path's top over that landing, so it leaves out the energy to get away again afterwards. The binding energy is the free atom's and the empty sheet's, less that of the deepest minimum that counts, which needn't lie on the path. A height is over the sheet's middle plane, as that lies about the atom. The solid metal is bcc Li.", "empty_sheet": {"cell": "C66F6", "unstrained_lattice_constant_A": 2.455, "faces_are_alike": true, "widest_straight_channel_radius_to_the_nuclei_A": 1.74, "buckling_A": 0.48, "cell_moment_muB": {"r²SCAN+rVV10": 0.0, "HSE06+rVV10": 0.0, "rev-vdW-DF2": 0.0, "RPBE": 0.0}, "work_function_of_the_upper_face_eV": 4.32, "about": "This is the lowest form that was found from starts near the plain cut. One whose atoms have hopped to other sites could be lower.", "largest_move_as_the_opening_relaxed_A": 0.26}, "free_atom_moment_muB": {"r²SCAN+rVV10": 1.0, "HSE06+rVV10": 1.0, "rev-vdW-DF2": 1.0, "RPBE": 1.0}, "outcome": "From above the atom relaxes as far as it does from below, so no barrier was found on the way in. What holds it back is the depth of its minimum. In r²SCAN+rVV10 the opening holds the atom 1.6 eV more tightly than the perfect sheet does, so getting away costs more than passing.", "energies": {"barrier_from_above_eV": {"r²SCAN+rVV10": 0.0}, "binding_energy_eV": {"r²SCAN+rVV10": 3.03, "HSE06+rVV10": 2.85, "rev-vdW-DF2": 2.91, "RPBE": 2.49}, "deepest_minimum_over_the_solid_metal_eV": {"r²SCAN+rVV10": -1.41}, "deepest_minimum_over_an_adatom_on_the_perfect_sheet_eV": {"r²SCAN+rVV10": -1.64, "HSE06+rVV10": -1.53, "rev-vdW-DF2": -1.6, "RPBE": -1.46}}, "agreement": {"binding_energy": "The 4 functionals span 0.54 eV (18% of r²SCAN+rVV10's value), and agree on the sign."}, "landing_from_above": {"height_A": -0.01, "nearest_neighbours_A": {"F": [1.92, 1.92, 1.93, 1.93, 1.93, 1.93]}, "guest_hirshfeld_moment_muB": 0.0, "guest_bader_charge_e": 0.92, "largest_move_of_a_sheet_atom_A": 0.04, "cell_moment_muB": {"r²SCAN+rVV10": 0.0, "HSE06+rVV10": 0.0, "rev-vdW-DF2": 0.0, "RPBE": 0.0}, "work_function_of_the_upper_face_eV": 3.62}, "structures": {"about": "Cartesian positions in Å, from r²SCAN+rVV10, of the guest and of 24 of the sheet's atoms about its way.", "cell": [[14.728, 0.0, 0.0], [-7.364, 12.755, 0.0], [0.0, 0.0, 14.0]], "empty": ["C -1.23 3.56 0.01", "C 0.00 2.94 0.24", "C 2.47 -2.84 0.01", "C 2.54 -1.47 0.24", "C 2.54 1.47 -0.24", "C 3.69 0.72 -0.01", "C 1.23 3.56 0.01", "C 2.47 2.84 -0.01", "C 3.69 -0.72 0.01", "C -3.69 0.72 -0.01", "C -2.47 -2.84 0.01", "C -1.23 -3.56 -0.01", "C -3.69 -0.72 0.01", "C -2.54 -1.47 0.24", "C -2.54 1.47 -0.24", "C -2.47 2.84 -0.01", "C 0.00 -2.94 -0.24", "C 1.23 -3.56 -0.01", "F -1.50 -0.87 0.82", "F -1.50 0.87 -0.82", "F 0.00 1.74 0.82", "F 1.50 0.87 -0.82", "F 1.50 -0.87 0.82", "F 0.00 -1.74 -0.82"], "landing_from_above": ["Li 0.00 0.00 -0.01", "C -1.23 3.56 0.01", "C 0.00 2.96 0.22", "C 2.47 -2.84 0.01", "C 2.56 -1.48 0.22", "C 2.56 1.48 -0.23", "C 3.70 0.72 -0.01", "C 1.23 3.56 0.00", "C 2.47 2.85 -0.02", "C 3.70 -0.71 0.01", "C -3.70 0.71 0.00", "C -2.47 -2.85 0.01", "C -1.23 -3.56 -0.01", "C -3.70 -0.72 0.01", "C -2.56 -1.48 0.23", "C -2.56 1.48 -0.22", "C -2.47 2.84 -0.01", "C 0.00 -2.96 -0.23", "C 1.23 -3.56 -0.01", "F -1.50 -0.87 0.85", "F -1.50 0.87 -0.84", "F 0.00 1.73 0.84", "F 1.50 0.87 -0.85", "F 1.50 -0.86 0.84", "F 0.00 -1.73 -0.85"]}, "run_times": ["relaxation with r²SCAN+rVV10 in our DFT code (2 atoms): 4 s on 8 vCPUs (AMD EPYC).", "starting structures, relaxed by the learned potential PET-MAD-S 1.6 (72 atoms): 56 s on 4 vCPUs (AMD EPYC).", "r²SCAN+rVV10 relaxations in our DFT code, with searches for lower electronic states, 15 runs (72 to 73 atoms): 143 to 614 s each on 16 vCPUs (AMD EPYC).", "a search for resting places and paths, by the learned potential PET-MAD-S 1.6 (73 atoms): 85 s on 8 vCPUs (Intel Xeon).", "single points in our DFT code, with searches for lower electronic states, by r²SCAN+rVV10, rev-vdW-DF2, RPBE, 3 runs (1 to 73 atoms): 57 to 412 s each on 16 vCPUs (AMD EPYC, AMD EPYC 9R45).", "HSE06+rVV10 single point in our DFT code, started from r²SCAN+rVV10's, with searches for lower electronic states (73 atoms): 720 s on 16 vCPUs (AMD EPYC).", "HSE06+rVV10 single point in our DFT code, started from r²SCAN+rVV10's, with searches for lower electronic states, 2 runs (1 to 72 atoms): 13 to 44 s each on one H100.", "r²SCAN+rVV10 relaxation of the solid metal in our DFT code (1 atoms): 12 s on 8 vCPUs (AMD EPYC)."]}